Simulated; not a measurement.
{"formula": "Ti2FeNiPt2Al2", "space_group": "P-4m2", "property": "magnetic ground state among collinear orders", "method": {"name": "r²SCAN", "program": "dft", "known_error": "On metals of V to Ni other than oxides and halides in our tests, it told rightly whether a magnet has a net moment or is an antiferromagnet in 82 of 96, made strong magnets' net moments 14% too large on average, and gave moments to 13 of 22 that have no magnetic order. Its competing phases and elements may have used one too. Put on one zero, their energies agreed within 0.13 meV per atom in nine of ten, but about one magnetic run in fifty ended in another state."}, "notes": ["The moments are spins alone, and a site's is that within a sphere whose radius is about 0.4 of its atom's shortest bond.", "A label such as Pt2 counts that element's sites, in the structure's order.", "The values with spin–orbit coupling rest on a further run, with no atom moved and the spins started along c. All the others leave it out.", "Plain r²SCAN's moments in the antiferromagnetic metals that we tested were about right where the measured ones are large, but 1 to 2 μB too high where those are about 2 μB or less. Plain r²SCAN also gives moments, small or large, to many metals that have no magnetic order."], "caution": "Some of these results are doubtful; see the notes after them.", "structure": {"cell": {"a": 4.282, "c": 6.075}, "sites": [["Ti", "2g", 0, 0.5, 0.2488], ["Fe", "1a", 0, 0, 0], ["Ni", "1c", 0.5, 0.5, 0.5], ["Pt", "1b", 0.5, 0.5, 0], ["Pt", "1d", 0, 0, 0.5], ["Al", "2g", 0, 0.5, 0.7489]], "relaxed_in": "r²SCAN", "starting_structure": "a calculated one from the Open Quantum Materials Database"}, "values": {"magnetic_order": "antiferromagnetic", "kind_of_order_is_decided_in_this_method": true, "net_moment_μB_per_formula_unit": 0.0, "site_moments_μB": {"Fe": [2.14, -2.14], "Pt2": [0.05, -0.05]}, "with_spin_orbit": {"sizes_of_spin_moments_μB": {"Fe": 2.14}}, "without_it_on_the_same_k_points": {"sizes_of_spin_moments_μB": {"Fe": 2.13}}, "list_of_orders": [{"order": "the ground state's order (spins opposed in all of the Fe–Fe pairs at 4.28 Å and none at 6.09 Å)", "energy_meV_per_magnetic_atom": -48}, {"order": "spins opposed in all of the Fe–Fe pairs at 4.28 Å and all at 6.09 Å", "energy_meV_per_magnetic_atom": -2.5}, {"order": "parallel spins", "energy_meV_per_magnetic_atom": 0}, {"order": "spins opposed in none of the Fe–Fe pairs at 4.28 Å and all at 6.09 Å", "energy_meV_per_magnetic_atom": 47}]}, "ground_state": {"method": "r²SCAN", "program": "dft", "energy_above_hull_meV_per_atom": 0}, "notes_on_the_results": {"notes": ["By their coarse meshes of k-points, the list's energies can be several meV off.", "Spins are opposed in all of the Fe–Fe pairs at 4.28 Å and in none at 6.06 Å. The spins form alternating (110) layers, 3.0 Å apart.", "This is the lowest state found from 11 collinear starts. The list's distances and energies, per Fe, are from rougher runs with fewer k-points, on the structure relaxed from parallel spins. With the two compared states relaxed and with the full k-points, this state lies 50 meV per Fe below parallel spins. The list leaves out further states, from +67 up."]}}